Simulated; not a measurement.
{"formula": "SrTeO4", "space_group": "Pbcn", "property": "point defect", "of": {"defect": "N on O's site", "site": ["O", "8d", 0.1874, 0.4577, 0.5724]}, "method": {"name": "r²SCAN supercell at one k-point, searched from several starting structures in PBEsol, corrected for its size, and set against HSE06's band edges", "program": "VASP 6.6.1, with our DFT code for the band edges and the permittivity, and pydefect 0.10.1 for the correction", "known_error": "Twenty-four acceptors' levels were 0.26 eV from measured ones on average, and mostly too deep; formation energies were 0.5 eV off for Schottky and Frenkel pairs, nearly all in halides, and a like calculation of neutral oxygen vacancies was 0.8 eV off."}, "notes": ["Charges from +1 to −1 were calculated, in a supercell of 96 atoms whose images lie 11.2 Å apart. There, at one mean-value k-point, away from Γ, VASP relaxed nine defect structures with PBEsol, and then, with r²SCAN, the best at each charge that the defect held. A relaxation stops, often at its first step in the second functional, once it is predicted to gain under 4 meV more in the first or 8 meV in the second, and that gain is counted. One that runs out of steps may have up to 50 meV left. The size correction (after Kumagai and Oba) uses a static permittivity of 7.2 to 12.7 by axis. Of two sites it is on the one that is lowest at a charge of −1, by 1.06 eV in PBEsol. Its other charges were started only there, and on another site its levels may differ.", "N₂ and O₂ are taken as no richer than at 1000 K and 1 bar, and all else is at 0 K.", "The remaining notes are on the crystal's structure and ground state.", "The gap in r²SCAN is typically 20 to 30% too narrow, by our tests."], "caution": "Some of these results are doubtful; see the notes after them.", "structure": {"cell": {"a": 5.6, "b": 13.15, "c": 5.03}, "sites": [["Sr", "4c", 0, 0.1664, 0.25], ["Te", "4c", 0, 0.4302, 0.25], ["O", "8d", 0.1874, 0.4577, 0.5724], ["O", "8d", 0.2143, 0.3333, 0.1314]], "relaxed_in": "r²SCAN", "starting_structure": "a measured one from the Crystallography Open Database"}, "values": {"host_band_gap_eV": 4.32, "stable_charges": [1, 0, -1], "transition_levels": [{"charges": "+1/0", "above_valence_band_eV": 0.18, "below_conduction_band_eV": 4.14}, {"charges": "0/-1", "above_valence_band_eV": 2.29, "below_conduction_band_eV": 2.03}], "formation_energy_with_fermi_level_at_valence_band_top_eV": {"+1": 4.1, "0": 4.28, "-1": 6.57}, "formation_energy_with_fermi_level_in_mid_gap_eV": 4.28, "growth_for_these_energies": {"favours_the_defect": "most", "chemical_potentials_from_elements_at_0_K_eV": {"N": -1.03, "O": -1.22}, "in_equilibrium_with": ["N₂ gas at 1000 K and 1 bar", "solid Sr₃TeO₆ from the Materials Project", "solid Sr₃Te₄O₁₁ from the Materials Project"]}, "unpaired_electrons": {"+1": 0, "0": 1, "-1": 0}, "capture_of_a_carrier": {"charge_before": -1, "captures": "hole", "zero_phonon_line_eV": 2.29, "relaxation_energy_eV": 1.12, "mean_phonon_energy_meV": 49, "huang_rhys_factor": 22.9, "classical_barrier_to_nonradiative_capture_eV": 0.3, "emission_peak_if_radiative_eV": 1.17, "emission_width_at_300_K_eV": 0.64}}, "ground_state": {"method": "r²SCAN", "program": "our DFT code", "energy_above_hull_meV_per_atom": 0, "magnetic_order": "none"}, "notes_on_the_results": {"notes": ["Aligned by the mean electrostatic potential, HSE06's valence-band top lies 0.85 eV below r²SCAN's, and its conduction-band bottom 0.35 eV above r²SCAN's, whose gap is 3.12 eV with the supercell's settings. These values leave out spin–orbit coupling, which hardly changes the ground state's gap. Unless it is said below, a deep level stays put while those edges move, so its depth changes by that edge's shift.", "At a charge of −1, it has 2 Te at 1.95 to 1.98 Å and 1 Sr at 2.52 Å, where O had 2 Te at 1.97 to 2.02 Å and 1 Sr at 2.55 Å. At a charge of 0, with one unpaired electron and 76% of the atoms' spin on one N, it has 2 Te at 2.06 Å and 1 Sr at 2.64 Å, where O had 2 Te at 1.97 to 2.02 Å and 1 Sr at 2.55 Å. At a charge of +1, it has 2 Te at 2.04 Å and 1 Sr at 2.65 Å, where O had 2 Te at 1.97 to 2.02 Å and 1 Sr at 2.55 Å.", "At a charge of −1 the defect can capture a hole from the valence-band top, which frees 2.29 eV. The atoms then move, by 3.1 amu^½ Å in mass-weighted distance, and give 1.12 eV to phonons, so the emission peaks at 1.17 eV. Of that relaxation, 0.36 eV is the correction for the cell's size, mostly for the ions' polarisation beyond it. The motion and its forces are only those within the cell. By the forces that set off that motion, the phonons' mean energy is 49 meV, and so the Huang–Rhys factor is 23. That makes the band 0.55 eV wide at half its height in the cold, and 0.64 eV at 300 K. The two states' parabolas cross 0.30 eV up, which is the classical barrier to capture without light. Any error in HSE06's gap passes into these energies. Stiff modes rule the phonons' mean energy, so the Huang–Rhys factor is a lower bound. The hole is taken from its band's edge, though by this method it first traps itself in this crystal, by 1.05 eV, which would lower the zero-phonon line by as much. In our tests in GaN, this method's emission peaks were 0.15 to 0.9 eV too low.", "The level (+1/0) lies inside r²SCAN's own valence band, and would leave the gap if it moved with that edge to HSE06's. By this method, the last hole at a charge of +1 is bound hardly more deeply, if at all, than one that traps itself in the perfect crystal, which gains 1.05 eV with its self-interaction avoided. So it may belong or pass to the host, and that charge may not be stable. Only the nearest neighbours are listed, so longer bonds may be left out. HSE06 often makes so wide a gap too narrow, by a few tenths of an eV or, in the widest, by over 2 eV, so levels may lie further from one edge or both than is given, and one just inside the true gap may be missed. The edges' error also passes into the formation energies of charged states, and of those with a shallow or localised carrier."]}, "run_times": {"this_property": ["Our DFT code, r²SCAN single point (24 atoms, 24 k-points): 13 s on 4 vCPUs (Intel Xeon 6975P-C).", "Our DFT code, HSE06 single point with band energies (24 atoms, 18 k-points, bands at 1 k-point): 83 s on 16 vCPUs (AMD EPYC).", "Our DFT code, r²SCAN single point with band energies (24 atoms, 64 k-points, bands at 4 k-points): 21 s on 4 vCPUs (AMD EPYC).", "Our DFT code, r²SCAN DFPT Γ-point phonons, permittivity and Born charges with their ground state (24 atoms, 24 k-points, further k-points of its own for the field's response): 5.6 min on 4 vCPUs (Intel Xeon Platinum 8259CL).", "pydefect, finite-size charge corrections, 10 runs: 2 to 3 s each on 4 vCPUs (AMD EPYC), summing to 29 s.", "Its runs, timed or not, include those on the perfect crystal, and any on an element, but not those behind its hull of competing phases."]}}